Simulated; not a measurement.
{"formula": "Mg7Zr", "space_group": "P-6m2", "property": "magnetic ground state among collinear orders", "method": {"name": "r²SCAN", "program": "dft", "known_error": "On metals with no moment on V to Ni or in an f shell in our tests, it told rightly whether a magnet has a net moment or is an antiferromagnet in 4 of 7, gave moments to 7 of 18 that have no magnetic order, and made weak magnets' moments several times too large. Its competing phases and elements may have used any of our builds. Put on one zero, their energies agreed within 0.13 meV per atom in nine of ten, but about one magnetic run in fifty ended in another state."}, "notes": ["The moments are spins alone, and a site's is that within a sphere whose radius is about 0.4 of its atom's shortest bond.", "r²SCAN can give a metal moments that are too large, or that the real one lacks, and can choose the wrong order."], "caution": "Some of these results are doubtful; see the notes after them.", "values": {"magnetic_order": "ferromagnetic", "kind_of_order_is_decided_in_this_method": false, "net_moment_μB_per_formula_unit": 1.0, "magnetisation_T": 0.065, "site_moments_μB": {"Zr": 0.54}, "spin_polarisation_at_fermi_level_percent": -28, "list_of_orders": [{"order": "parallel spins", "energy_meV_per_magnetic_atom": 0}, {"order": "spins opposed in none of the Zr–Zr pairs at 5.06 Å and 2/3 at 6.41 Å (0.3 μB on Zr)", "energy_meV_per_magnetic_atom": 14.3}, {"order": "spins opposed in all of the Zr–Zr pairs at 5.06 Å and 2/3 at 6.41 Å (0.3 μB on Zr)", "energy_meV_per_magnetic_atom": 14.4}, {"order": "spins opposed in half of the Zr–Zr pairs at 5.06 Å and 1/3 at 6.41 Å", "energy_meV_per_magnetic_atom": 19.9}]}, "structure": {"cell": {"a": 6.415, "c": 5.059}, "sites": [["Mg", "1a", 0, 0, 0], ["Mg", "3j", 0.4971, 0.5029, 0], ["Mg", "3k", 0.8308, 0.1692, 0.5], ["Zr", "1d", "1/3", "2/3", 0.5]], "relaxed_in": "r²SCAN", "starting_structure": "a calculated one from the Alexandria database"}, "ground_state": {"method": "r²SCAN", "program": "dft", "energy_above_hull_meV_per_atom": 66}, "notes_on_the_results": {"notes": ["By their coarse meshes of k-points, the list's energies can be several meV off.", "The polarisation is averaged over about 0.1 eV, and is negative since it favours the minority spin.", "Another structure of this formula, one from Alexandria in space group I4/mmm, lies 48 meV per atom below the crystal.", "The magnetic order is undecided, since the lowest states are too close to rank with confidence. One of them has opposed spins and no net moment, and the values are for another.", "This is the lowest state found from six collinear starts. The list's distances and energies, per Zr, are from rougher runs with fewer k-points, on the structure relaxed from parallel spins. With the two compared states relaxed and with the full k-points, the best other state (spins opposed in all of the pairs at 5.06 Å and 2/3 at 6.41 Å) lies 2.1 meV per Zr higher. The list leaves out the state without moments, which lies at +21.", "The best other state, which lay at +14.4 meV per Zr in the rougher runs, has relaxed into a structure that differs from the ground state's by a strain of up to 2.1% and shifts of up to 0.09 Å. A start with parallel spins that is relaxed from there reaches no clearly lower form."]}}